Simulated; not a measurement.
{"formula": "BaAg2GeS4", "space_group": "I222", "property": "band gap", "method": {"name": "HSE06, without phonons or spin–orbit coupling, but for the values that name the coupling", "program": "dft", "known_error": "In our tests on 80 compounds of Cu or Ag, HSE06 missed the measured gap by 0.35 eV on average, and was usually too narrow."}, "notes": ["Coordinates of k are in the reciprocal axes of the conventional cell."], "values": {"band_gap_eV": 1.67, "gap_type": "indirect", "valence_top_at": "zone-boundary point k = (0, 0, 1)", "conduction_bottom_at": "Γ", "least_direct_gap_eV": 1.8, "least_direct_gap_at": "zone-boundary point k = (0, 0, 1)", "band_gap_with_spin_orbit_eV": 1.66}, "measured": ["Measured on BaAg2GeS4 (I-42m): band gap 2.02 eV (powder, UV-Vis-NIR diffuse reflectance).", "Measured on Ag2BaGeS4 (tetragonal, I-42m): band gap 2.12 eV."], "structure": {"cell": {"a": 6.743, "b": 7.038, "c": 8.059}, "sites": [["Ag", "4i", 0, 0, 0.3063], ["Ba", "2b", 0.5, 0, 0], ["Ge", "2d", 0, 0.5, 0], ["S", "8k", 0.1896, 0.315, 0.1577]], "relaxed_in": "r²SCAN", "starting_structure": "a calculated one from the Open Quantum Materials Database"}, "ground_state": {"method": "r²SCAN", "program": "dft", "energy_above_hull_meV_per_atom": 0, "band_gap_eV": 1.08, "magnetic_order": "none"}, "notes_on_the_results": {"notes": ["The gap with spin–orbit coupling is HSE06's, less the 0.01 eV that the coupling takes from the gap in r²SCAN on this structure."]}, "run_times": {"this_property": ["HSE06 single point (8 atoms, 96 k-points): 19 s on 16 vCPUs (AMD EPYC).", "r²SCAN+SOC single point with band energies (8 atoms, 4×4×4 k-mesh, with a search for the band edges over many further k-points): 24 s on 16 vCPUs (AMD EPYC).", "Together these used 11 vCPU-minutes.", "Of these, the runs added for a study of the band edges with spin–orbit coupling (methods run: r²SCAN+SOC) used 6.4 vCPU-minutes.", "A calculation may also rest on runs that weren't added for it."]}}